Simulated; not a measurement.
{"formula": "Mg6Pd5Zn", "space_group": "Immm", "property": "orbital make-up of the electronic states", "method": {"name": "r²SCAN, with Löwdin's projections of the states", "program": "our DFT code", "known_error": "In our tests on 61 crystals, our DFT code and VASP agreed within 0.05 eV on a centre and 1 point on a share nine times in ten, but another choice of orbitals often changes a share by 10 to 60% of itself, and typically moves a centre by 0.1 eV, or by 0.3 for an early metal's d and 0.7 for a metal's p."}, "notes": ["Our DFT code projects the states on free atoms' orbitals, made orthogonal by Löwdin's method, and our own script averages over energy, so counts and shares are approximate.", "A shell's centre is the mean energy of the middle 80% of its filled states, over all its element's atoms, and its marks are the means around their 10% and 90% points. Its count includes its share of the bonds, so a formally empty shell has one too.", "In our tests against measurement (in arXiv:1505.05245 and arXiv:2007.11150), r²SCAN put the d states of Zn and Cd 1.6 to 3.2 eV too high.", "Energies are from the Fermi level, and states are counted down to −12 eV, or −17 for Zn 3d. A shell may have gaps between its marks, so its centre is a mean and needn't be a level. Weight in a distant band can pull a mark far out, and the centre too.", "Densities of states are of both spins, and are converged to about 5%, except beside narrow peaks and in dips. Those at the Fermi level are averaged over about 0.1 eV, so beside a steep edge they take in its tail."], "caution": "Some of these results are doubtful; see the notes after them.", "values": {"filled_shells": {"Pd 4d": {"electrons_per_atom": 9.7, "centre_eV": -3.18, "lower_mark_eV": -4.3, "upper_mark_eV": -2.1}, "Zn 3d": {"electrons_per_atom": 10.0, "centre_eV": -7.66, "lower_mark_eV": -7.7, "upper_mark_eV": -7.6}}, "states_at_the_fermi_level_per_eV_per_atom": 0.32, "mean_states_per_eV_per_atom_in_ranges_from_the_fermi_level": {"−1.5 to 0 eV": 0.3, "−0.3 to 0 eV": 0.34, "0 to 0.3 eV": 0.31, "0 to 1.5 eV": 0.29}, "shares_at_the_fermi_level_percent": {"Pd 4d": 21, "the rest": 79}, "states_at_the_fermi_level_per_eV_per_atom_of_its_element": {"Pd 4d": 0.16, "Zn 3d": 0.005}}, "structure": {"cell": {"a": 4.519, "b": 6.222, "c": 13.608}, "sites": [["Mg", "4g", 0, 0.2435, 0], ["Mg", "8l", 0, 0.2533, 0.3299], ["Pd", "2b", 0, 0.5, 0.5], ["Pd", "4i", 0, 0, 0.1653], ["Pd", "4j", 0.5, 0, 0.3368], ["Zn", "2c", 0.5, 0.5, 0]], "relaxed_in": "r²SCAN", "starting_structure": "a calculated one from the Alexandria database"}, "ground_state": {"method": "r²SCAN", "program": "our DFT code", "energy_above_hull_meV_per_atom": 17, "magnetic_order": "none"}, "notes_on_the_results": {"notes": ["Within 1.5 eV of the Fermi level the density of states, per eV and atom and averaged over about 0.1 eV, is highest (0.40) at −0.75 eV. Within 1.5 eV of the Fermi level it is lowest (0.21) at −1.10 eV.", "The rest of the states lies in shells that aren't named, such as most elements' outer s, or in no orbital, as between the atoms. At the Fermi level it is so large that the named shells are a poor description. Most metals' empty p shells aren't projected on, so their neighbours' counts and shares take in part of that weight."]}, "run_times": {"this_property": ["Our DFT code, r²SCAN single point with density of states (12 atoms, 8×8×8 k-mesh, 15×15×15 k-mesh for the density of states): 46 s on 16 vCPUs (AMD EPYC)."]}}